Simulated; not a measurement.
{"formula": "C9H14ClNO4", "space_group": "P-1", "property": "effective masses", "method": {"name": "r²SCAN+rVV10 without spin–orbit coupling or phonons, as the bare bands' conductivity masses, averaged over each edge's carriers at 300 K", "program": "The DFT code and BoltzTraP2 26.3.1"}, "notes": ["A carrier's mass is the harmonic mean over directions.", "The distance to the next band is the least at one k-point, among the states within 0.1 eV of the edge.", "A density-of-states mass gives the effective density of states at 300 K, and can lie under the conductivity mass where a band isn't parabolic.", "Values are capped at 50 mₑ. A heavier mass is only rough, and the interpolation's noise can make it far too light.", "Coordinates of k are in the reciprocal axes of the conventional cell.", "The remaining notes are on the crystal's structure and ground state.", "In a crystal of molecules, the gap in r²SCAN+rVV10 was typically 35 to 45% narrower than by G₀W₀ in our tests."], "structure": {"cell": {"a": 7.044, "b": 8.353, "c": 8.94, "alpha": 89.18, "beta": 75.88, "gamma": 86.26}, "sites": [["C", "2i", 0.1901, 0.022, 0.2446], ["C", "2i", 0.2189, 0.1385, 0.3619], ["C", "2i", 0.2185, 0.3028, 0.3323], ["C", "2i", 0.2516, 0.0873, 0.5029], ["C", "2i", 0.2499, 0.4159, 0.4352], ["C", "2i", 0.2479, 0.5921, 0.4], ["C", "2i", 0.2829, 0.1953, 0.6108], ["C", "2i", 0.2815, 0.3584, 0.5749], ["C", "2i", 0.3154, 0.1363, 0.7623], ["H", "2i", 0.0487, 0.0455, 0.2157], ["H", "2i", 0.0621, 0.3098, 0.164], ["H", "2i", 0.1054, 0.6386, 0.3839], ["H", "2i", 0.176, 0.14, 0.8499], ["H", "2i", 0.1946, 0.8997, 0.2877], ["H", "2i", 0.1688, 0.4783, 0.1731], ["H", "2i", 0.2546, 0.9598, 0.5285], ["H", "2i", 0.2789, 0.6581, 0.4946], ["H", "2i", 0.3068, 0.4436, 0.6571], ["H", "2i", 0.3046, 0.0271, 0.1376], ["H", "2i", 0.3063, 0.3189, 0.0951], ["H", "2i", 0.3767, 0.0127, 0.7537], ["H", "2i", 0.3585, 0.6178, 0.2951], ["H", "2i", 0.413, 0.211, 0.804], ["O", "2i", 0.119, 0.6686, 0.0637], ["O", "2i", 0.2026, 0.7378, 0.7996], ["O", "2i", 0.3727, 0.5172, 0.8901], ["O", "2i", 0.4226, 0.782, 0.9555], ["N", "2i", 0.1872, 0.3556, 0.1825], ["Cl", "2i", 0.2807, 0.6762, 0.927]], "relaxed_in": "r²SCAN+rVV10", "starting_structure": "a measured one from the Crystallography Open Database"}, "values": {"electron_mass_mₑ": 6.4, "electron_masses_by_direction_mₑ": {"at 6° from a": 3.6, "at 2° from b": 5.5, "normal to the ab plane": "over 50"}, "electron_density_of_states_mass_mₑ": 7.0, "effective_density_of_conduction_states_at_300_K_per_cm3": 4.6e+20, "conduction_bottom_at": "zone-boundary point k = (0.5, 0.5, 0.5)", "distance_to_the_next_conduction_band_eV": 0.08, "hole_mass_mₑ": 9.6, "hole_masses_by_direction_mₑ": {"along a": 5.4, "normal to the ac plane": 8.0, "normal to the ab plane": "over 50"}, "hole_density_of_states_mass_mₑ": 8.5, "effective_density_of_valence_states_at_300_K_per_cm3": 6.2e+20, "valence_top_at": "zone-boundary point k = (0, 0.5, −0.5)", "distance_to_the_next_valence_band_eV": 0.0}, "ground_state": {"method": "r²SCAN+rVV10", "program": "dft", "energy_above_hull_meV_per_atom": 435, "magnetic_order": "none"}, "notes_on_the_results": {"notes": ["Electrons, whose edge lies at the zone-boundary point k = (0.5, 0.5, 0.5): 3.58 mₑ at 6° from a, 5.46 at 2° from b and 110 normal to the ab plane, with a harmonic mean of 6.36. Their density-of-states mass, with all bands and valleys, is 7.00 mₑ. At the edge's own wavevector, the next band lies 0.16 eV higher. Among the states within 0.1 eV of the edge, that vertical distance falls to about 0.08 eV.", "Holes, whose edge lies at the zone-boundary point k = (0, 0.5, −0.5): 5.40 mₑ along a, 8.02 normal to the ac plane and 410 normal to the ab plane, with a harmonic mean of 9.60. Their density-of-states mass, with all bands and valleys, is 8.45 mₑ. At the edge's own wavevector, the next band lies 0.11 eV lower. Among the states within 0.1 eV of the edge, that vertical distance falls to zero.", "The remaining notes are on the crystal's structure and ground state.", "Its volume ends 7% smaller than in the measured structure from which it began. The calculation leaves out thermal and zero-point expansion."], "on_the_method": {"known_error": "We have no test on crystals of molecules or on bands as narrow as its electrons' and holes', whose masses depend strongly on the functional, and whose real carriers often hop as small polarons."}}, "run_times": {"this_property": ["r²SCAN+rVV10 single point with band energies, 5 runs (58 atoms, 24 k-points): from 12 s (bands at 1 k-point) to 8.9 min (bands at 294 k-points) on 16 vCPUs (Intel Xeon), summing to 11 min.", "BoltzTraP2, band interpolation and Boltzmann transport (58 atoms, 8 bands, 315 irreducible k-points): 3 s on 4 vCPUs (Intel Xeon).", "Together these used 3.0 vCPU-hours."]}}